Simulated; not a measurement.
{"formula": "Tl2AgUSe4", "space_group": "P2/m", "property": "band gap", "method": {"name": "HSE06, without phonons or spin–orbit coupling", "program": "dft", "known_error": "We have no test on such magnets, and in our tests on four magnetic dioxides of actinides HSE06 missed the measured gap by 0.3 eV on average."}, "notes": ["Whether the gap is direct is judged in the zone of the magnetic cell, which is twice as large as the crystal's primitive cell and folds its bands.", "Spin–orbit coupling, which is left out, may narrow or close this gap.", "In our tests on 202 insulators with thallium, it took 0.15 eV off the gap in the median, and up to 1.0.", "HSE06 with spin–orbit coupling isn't set up here for magnets.", "The remaining notes are on the crystal's structure and ground state.", "A partly filled 5f shell has several states in r²SCAN, and a calculation can end in one that is up to 0.1 eV per atom above the lowest, with another gap and another ranking of the magnetic orders.", "The ground state's moments on uranium are the spins alone, without the orbital moments that spin–orbit coupling brings. The real moments on uranium, and their order, may be quite different, or they may vanish.", "r²SCAN puts the filled 5f levels of uranium too high and the empty ones too low, so the real gap may be much wider than r²SCAN's.", "The ground state's two gaps alone don't show whether spin–orbit coupling has inverted the bands.", "r²SCAN+rVV10 can choose the wrong magnetic order, or give one to a crystal that really has none."], "caution": "Some of these results are doubtful; see the notes after them.", "values": {"band_gap_eV": 0.84, "gap_type": "indirect", "least_direct_gap_eV": 0.97, "band_gap_with_spin_orbit_eV": null}, "structure": {"cell": {"a": 6.678, "b": 4.201, "c": 8.058, "beta": 107.36}, "sites": [["Tl", "1a", 0, 0, 0], ["Tl", "1e", 0.5, 0.5, 0], ["Ag", "1f", 0, 0.5, 0.5], ["U", "1g", 0.5, 0, 0.5], ["Se", "2m", 0.2524, 0, 0.7094], ["Se", "2n", 0.2702, 0.5, 0.2939]], "relaxed_in": "r²SCAN+rVV10", "starting_structure": "a calculated one from the Alexandria database"}, "ground_state": {"method": "r²SCAN+rVV10", "program": "dft", "energy_above_hull_meV_per_atom": 45, "band_gap_eV": 0.12, "band_gap_with_spin_orbit_eV": 0.07, "magnetic_order": "antiferromagnetic"}, "notes_on_the_results": {"notes": ["HSE06's state is the lower of two that were found with the d or f orbitals filled differently, by 8 meV per atom."]}, "run_times": {"this_property": ["HSE06 single point with band energies (16 atoms, 3×3×3 k-mesh, bands at 11 k-points, spin-polarised): 23 min on 16 vCPUs (Intel Xeon).", "HSE06 single point with band energies, 3 runs (16 atoms, 3×3×3 k-mesh, spin-polarised): from 13 min (bands at 14 k-points) to 26 min (bands at 11 k-points) on 32 vCPUs, summing to 54 min.", "PBEsol+U single point, 2 runs (16 atoms, 9 k-points, spin-polarised): 40 to 89 s each on 4 vCPUs (Intel Xeon).", "PBEsol+U search for the lowest filling of the orbitals (16 atoms, 9 k-points, spin-polarised, light settings): 4.5 min on 4 vCPUs (AMD EPYC).", "Together these used 35 vCPU-hours."]}}